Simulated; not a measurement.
{"title": "SiH₃* → SiH* + H₂(g), at the two atoms of one dimer (Si–SiH₃ and Si–H) on otherwise H-covered Si(001)-2×1", "sort": "elimination from an adsorbed fragment", "process": "epitaxy on Si from the vapour, or its doping, pretreatment or contamination", "equation": "SiH₃* → SiH* + H₂(g)", "surface": "H-covered Si(001)-2×1: rows of dimers, eight to a cell. Each dangling bond bears H, except at the reacting site. The site is the two atoms of one dimer (Si and Si), of which the first bears SiH₃ and the second H. In the equation, * marks a group on the surface.", "series": [{"series": "elimination from an adsorbed fragment, as the reaction changes (crystal: Si; face: (001)-2×1; cover of the other sites: H; site: the two atoms of one dimer)", "what_changes": "the reaction", "here": "SiH₃* → SiH* + H₂(g), at the two atoms of one dimer (Si–SiH₃ and Si–H)"}, {"series": "elimination from an adsorbed fragment, as the crystal changes (reaction: SiH₃* → SiH* + H₂(g); face: (001)-2×1; cover of the other sites: H; site: the two atoms of one dimer)", "what_changes": "the crystal", "here": "Si, at the two atoms of one dimer (Si–SiH₃ and Si–H)"}, {"series": "elimination from an adsorbed fragment, as the face changes (reaction: SiH₃* → SiH* + H₂(g); crystal: Si; cover of the other sites: H)", "what_changes": "the face", "here": "(001)-2×1, at the two atoms of one dimer (Si–SiH₃ and Si–H)"}, {"series": "elimination from an adsorbed fragment, as the site's atoms change (reaction: SiH₃* → SiH* + H₂(g); crystal: Si; face: (001)-2×1; cover of the other sites: H; site: the two atoms of one dimer)", "what_changes": "the site's atoms", "here": "at the two atoms of one dimer (Si–SiH₃ and Si–H)"}], "method": {"slab": "The slab has 7 atomic layers, and was built at the bulk's r²SCAN+rVV10 lattice constants. Its lowest two layers are held, as is the underside's ending of H. The top's reconstruction and cover were chosen, and weren't tested against others. For this record DFT relaxed all but the 64 held atoms of the slab's 163 (Si₁₁₃H₅₀), in a periodic cell of 15.37 by 15.37 Å at 90° (2.36 nm²) that is 27.5 Å high.", "dft": "Plane-wave PAW DFT in our DFT code, with a cutoff of 510 eV (around which the plane waves fade out), the single k-point (0.25, 0.25), Gaussian smearing of 0.02 eV and a dipole correction. Each gas is one molecule in a box, at the same cutoff. Structures were converged on r²SCAN+rVV10's own forces, to 0.03 eV/Å unless a doubt says otherwise, by our optimiser, in which a learned potential only chooses the next point. Each energy is then a single point with a search for lower electronic states, magnetic ones included. The values in HSE06-D3(BJ), rev-vdW-DF2, RPBE and ωB97M-V are such single points on r²SCAN+rVV10's structures, and not those methods' own minima or saddles. RPBE has no dispersion term, so can put a state that dispersion binds, as it does a large adsorbed molecule, far too high.", "search": "Paths were searched with the potential PET-MAD (PET-MAD-S 1.6, learned from r²SCAN without spin), with D3(BJ) added. From 3 choices of reacting atoms it relaxed 112 poses with the bonds half made, tried to climb from 16 of them to saddles, and drove the bonds from 10 other starts, and found 20 paths, repeats included. 4 of the lowest paths were then tried in DFT. The record gives one that runs downhill from the gas if there is one, and otherwise the lowest, preferring those without side reactions. Each saddle has a negative curvature in DFT, and was followed down on both sides. A lower path, or another reaction altogether, may exist.", "clusters": "A value “on a cluster” is the slab's in ωB97M-V, plus the named method's less ωB97M-V's on H12Si5, which is cut from each structure around the reacting atoms, with H on its 8 cut bonds. A gas is its own cluster. Those runs are our DFT code's, all-electron and scalar-relativistic, with the functionals in x2c-TZVPPall with added diffuse functions, and with no counterpoise correction. CCSD(T) is on restricted Hartree–Fock orbitals, with a frozen core and frozen natural orbitals, in x2c-TZVPPall, and MP2 adds the step to x2c-QZVPPall with diffuse functions, without extrapolating. Whatever the cluster leaves out, such as most of a molecule's binding by dispersion, stays the hybrid's. As a test of the cut, the change from r²SCAN+rVV10 to ωB97M-V in the barrier differs by 0.00 eV between cluster and slab, or 0% of that value.", "zero_point_terms": "They are harmonic, from the vibrations of 5 atoms at and around the reacting bonds, with all the others held. Each is for r²SCAN+rVV10's own states, and needn't suit a method whose value is between others. ", "warnings": "The optimiser's points go through the program's interface for dynamics, which can warn of a trajectory's energy whenever the search jumps to an unrelated structure. A real change of electronic state at a given structure shows against its single point, and is then listed as a doubt."}, "known_errors": ["This sort of step hasn't been checked against measurements. Where 17 of our saddles' energies from the gas were set against experiments, mostly for small molecules on silicon and metals, r²SCAN+rVV10 was off by 0.38 eV on average (70% of their mean size), and too low in 16. On the same structures the error was 0.30 eV (55%) in rev-vdW-DF2, 0.28 eV (51%) in RPBE.", "In 94 random steps of this kind, a second search with two to four times the tries found a path more than 0.1 eV lower, or one with no barrier, in 6, where barriers averaged 1.0 eV. Six slower ones hadn't ended, and neither search can find a mechanism that wasn't among its routes.", "On our structures, mostly of non-metals, VASP's single points repeated 133 of r²SCAN+rVV10's barriers to 0.008 eV on average (1% of their mean size), and 159 reaction energies to 0.012 eV (1%). A finer k-mesh moved such values by under 0.01 eV on average (under 1%), and by 0.17 eV at most.", "Energies are electronic ones, extrapolated to no smearing, with no zero-point, thermal or entropy terms and no spin–orbit coupling. They hold for this slab and coverage, and the slab's size wasn't varied for this case."], "reacting_bonds": {"site_and_mechanism": "the group's H leaves with one of its own H atoms", "bonds_to_form": ["H162–H161"], "bonds_to_break": ["Si160–H162", "Si160–H161"]}, "outcome": "Two saddles were found on the path.", "values": [{"quantity": "barrier", "definition": "The energy of saddle 2 less that of the surface before the step. It's the path's largest rise from a minimum to a later saddle. In CCSD(T) on a cluster, HSE06-D3(BJ), rev-vdW-DF2, RPBE and ωB97M-V, another of the path's saddles or minima gives a larger value, which is the one given.", "eV": {"r²SCAN+rVV10": 2.15, "CCSD(T) on a cluster": 2.29, "HSE06-D3(BJ)": 2.16, "rev-vdW-DF2": 2.02, "RPBE": 2.1, "ωB97M-V": 2.22}, "agreement": "The slab's 4 methods with dispersion span 0.20 eV, or 9% of r²SCAN+rVV10's value.", "zero_point_term_to_add_eV": {"r²SCAN+rVV10": -0.09}}, {"quantity": "reverse barrier", "definition": "The energy of saddle 2 less that of the path's end. It's the largest such rise on the way back from the path's end. In CCSD(T) on a cluster, HSE06-D3(BJ), rev-vdW-DF2, RPBE and ωB97M-V, another of the path's saddles or minima gives a larger value, which is the one given.", "eV": {"r²SCAN+rVV10": 0.12, "CCSD(T) on a cluster": 0.17, "HSE06-D3(BJ)": 0.16, "rev-vdW-DF2": 0.18, "RPBE": 0.22, "ωB97M-V": 0.17}, "agreement": "The slab's 4 methods with dispersion span 0.06 eV, or 50% of r²SCAN+rVV10's value.", "zero_point_term_to_add_eV": {"r²SCAN+rVV10": 0.03}}, {"quantity": "reaction energy", "definition": "The energy of the products apart less that of the surface before the step. It's negative where the step releases energy. The surface after was relaxed from this path's end, and may not be in its lowest form.", "eV": {"r²SCAN+rVV10": 2.08, "CCSD(T) on a cluster": 2.18, "HSE06-D3(BJ)": 2.08, "rev-vdW-DF2": 1.89, "RPBE": 1.84, "ωB97M-V": 2.12}, "agreement": "The slab's 4 methods with dispersion agree on the sign, and span 0.23 eV, or 11% of r²SCAN+rVV10's value. RPBE, without dispersion, has the same sign as r²SCAN+rVV10.", "zero_point_term_to_add_eV": {"r²SCAN+rVV10": -0.17}}, {"quantity": "reaction energy before anything leaves", "definition": "The energy of the path's end less that of the surface before the step.", "eV": {"r²SCAN+rVV10": 2.03, "CCSD(T) on a cluster": 2.12, "HSE06-D3(BJ)": 2.0, "rev-vdW-DF2": 1.84, "RPBE": 1.87, "ωB97M-V": 2.05}, "agreement": "The slab's 4 methods with dispersion agree on the sign, and span 0.21 eV, or 10% of r²SCAN+rVV10's value. RPBE, without dispersion, has the same sign as r²SCAN+rVV10.", "zero_point_term_to_add_eV": {"r²SCAN+rVV10": -0.12}}, {"quantity": "desorption energy of what leaves", "definition": "The energy of the products apart less that of the path's end. It includes the surface's relaxation afterwards, and no barrier to it was searched for.", "eV": {"r²SCAN+rVV10": 0.05, "CCSD(T) on a cluster": 0.06, "HSE06-D3(BJ)": 0.08, "rev-vdW-DF2": 0.05, "RPBE": -0.03, "ωB97M-V": 0.07}, "agreement": "The slab's 4 methods with dispersion agree on the sign, and span 0.03 eV.", "zero_point_term_to_add_eV": {"r²SCAN+rVV10": -0.05}}], "rate_constants": {"about": "log₁₀ of rates in s⁻¹ over one saddle at one site, by harmonic transition-state theory. Each takes its method's energies, and r²SCAN+rVV10's quantum vibrations of the atoms that the zero-point terms cover, with those under 50 cm⁻¹ raised to that. The spread is that of the methods with dispersion. It isn't the whole error, since tunnelling, other paths, anharmonic motion and the other atoms' entropy are left out. None is given where a barrier is too low for the theory, or from a molecule that the method binds by under 3kT. They haven't been checked against measurements, and aren't rates of growth or etching.", "tables": [{"of": "From the surface before the step over saddle 2. In CCSD(T) on a cluster, HSE06-D3(BJ), rev-vdW-DF2, RPBE and ωB97M-V another saddle or minimum gives a larger rise, so there the step is probably slower.", "rates": [{"celsius": 400, "log10_per_second": {"r²SCAN+rVV10": -2.7, "CCSD(T) on a cluster": -3.0, "HSE06-D3(BJ)": -2.2, "rev-vdW-DF2": -1.2, "RPBE": -1.5, "ωB97M-V": -2.1}, "spread_in_decades": 1.8}, {"celsius": 600, "log10_per_second": {"r²SCAN+rVV10": 0.9, "CCSD(T) on a cluster": 0.7, "HSE06-D3(BJ)": 1.4, "rev-vdW-DF2": 2.1, "RPBE": 1.9, "ωB97M-V": 1.4}, "spread_in_decades": 1.4}, {"celsius": 800, "log10_per_second": {"r²SCAN+rVV10": 3.3, "CCSD(T) on a cluster": 3.1, "HSE06-D3(BJ)": 3.6, "rev-vdW-DF2": 4.2, "RPBE": 4.0, "ωB97M-V": 3.7}, "spread_in_decades": 1.1}, {"celsius": 1000, "log10_per_second": {"r²SCAN+rVV10": 4.9, "CCSD(T) on a cluster": 4.7, "HSE06-D3(BJ)": 5.1, "rev-vdW-DF2": 5.7, "RPBE": 5.5, "ωB97M-V": 5.2}, "spread_in_decades": 1.0}]}]}, "notes": ["Where two minima follow each other on the path, the saddle between them wasn't located. They can differ in conformation or in bonding."], "states": {"about": "All of these are r²SCAN+rVV10's, unless a key names another method. An atom's number is its place in the cell, and a bonded neighbour is any atom within about 1.3 times the sum of the covalent radii, which at a saddle can be a mere contact. Energies count from the surface before the step, with any arriving gas far away. An imaginary wavenumber is from DFT's curvature along a direction that the optimiser's model gave, so its size is a lower limit. Stiff vibrations are the harmonic ones above 1300 cm⁻¹, of the atoms around the reacting bonds alone. Bader's charges are left out where their basins were doubtful, and on a slab with covalent bonds between like atoms, where their signs can mislead. Löwdin's are on another scale, and are too positive by the electrons that their orbitals miss, as their mean shows. A slab's gap and edges are those of the whole thin slab at its k-points, surface states and underside included, so they aren't the material's own. Those points omit Γ, so they can overstate even the slab's gap, and serve only to compare states. Where a molecule has no bound empty level, its LUMO is a state of its box. The dipole is the whole cell's, and is positive where its positive end is on top.", "in_order": [{"state": "the surface before the step", "is": "a minimum", "energy_eV": 0.0, "lengths_Å": {"H162–H161": 2.42, "Si160–H162": 1.49, "Si160–H161": 1.49}, "stiff_vibrations_per_cm": [2199, 2210, 2211], "bonded_neighbours_Å": {"Si160": "H163 1.49, H162 1.49, H161 1.49, Si11 2.34", "H161": "Si160 1.49", "H162": "Si160 1.49"}, "loewdin_charges_e": {"Si160": 0.41, "H161": -0.07, "H162": -0.06, "mean of all atoms": 0.04}, "gap_eV": {"r²SCAN+rVV10": 1.98, "HSE06-D3(BJ)": 2.43}, "band_edges_from_the_vacuum_eV": {"r²SCAN+rVV10": {"highest_filled": -5.38, "lowest_empty": -3.4}, "HSE06-D3(BJ)": {"highest_filled": -5.63, "lowest_empty": -3.2}}, "dipole_e_Å": 0.2}, {"state": "the path's start", "is": "a minimum", "energy_eV": 0.0, "lengths_Å": {"H162–H161": 2.42, "Si160–H162": 1.49, "Si160–H161": 1.49}}, {"state": "saddle 1", "is": "a saddle", "energy_eV": 2.12, "lengths_Å": {"H162–H161": 1.08, "Si160–H162": 1.55, "Si160–H161": 1.65}, "angles_deg": {"Si160–H162–H161": 75, "Si160–H161–H162": 66}, "imaginary_wavenumber_per_cm": 846, "stiff_vibrations_per_cm": [1723, 2008, 2137], "bonded_neighbours_Å": {"Si160": "H163 1.50, H162 1.55, H161 1.65, Si11 2.35", "H161": "Si160 1.65", "H162": "Si160 1.55"}, "loewdin_charges_e": {"Si160": 0.08, "H161": 0.11, "H162": 0.07, "mean of all atoms": 0.04}, "gap_eV": {"r²SCAN+rVV10": 1.96, "HSE06-D3(BJ)": 2.41}, "dipole_e_Å": 0.2}, {"state": "intermediate 1", "is": "a minimum", "energy_eV": 2.08, "lengths_Å": {"H162–H161": 0.87, "Si160–H162": 1.67, "Si160–H161": 1.75}}, {"state": "intermediate 2", "is": "a minimum", "energy_eV": 2.07, "lengths_Å": {"H162–H161": 0.86, "Si160–H162": 1.69, "Si160–H161": 1.77}}, {"state": "saddle 2", "is": "a saddle", "energy_eV": 2.15, "lengths_Å": {"H162–H161": 0.77, "Si160–H162": 2.06, "Si160–H161": 2.18}, "angles_deg": {"Si160–H162–H161": 88, "Si160–H161–H162": 71}, "imaginary_wavenumber_per_cm": 80, "stiff_vibrations_per_cm": [2042, 3933], "bonded_neighbours_Å": {"Si160": "H163 1.52, Si11 2.34", "H161": "H162 0.77", "H162": "H161 0.77"}, "loewdin_charges_e": {"Si160": 0.09, "H161": 0.11, "H162": 0.08, "mean of all atoms": 0.04}, "gap_eV": {"r²SCAN+rVV10": 1.97, "HSE06-D3(BJ)": 2.42}, "dipole_e_Å": 0.26}, {"state": "the path's end", "is": "a minimum", "energy_eV": 2.03, "lengths_Å": {"H162–H161": 0.74, "Si160–H162": 3.42, "Si160–H161": 3.08}, "stiff_vibrations_per_cm": [2012, 4379], "bonded_neighbours_Å": {"Si160": "H163 1.52, H159 1.78, Si11 2.37, Si12 2.67", "H161": "H162 0.74", "H162": "H161 0.74"}, "loewdin_charges_e": {"Si160": 0.09, "H161": 0.02, "H162": 0.05, "mean of all atoms": 0.04}, "gap_eV": {"r²SCAN+rVV10": 1.79, "HSE06-D3(BJ)": 2.22}, "dipole_e_Å": 0.12, "other_bonds_since_the_reactants": "Si12–Si160 and H159–Si160 formed"}, {"state": "the surface after the step", "is": "a minimum", "stiff_vibrations_per_cm": [2010], "bonded_neighbours_Å": {"Si160": "H163 1.52, H159 1.79, Si11 2.37, Si12 2.67"}, "loewdin_charges_e": {"Si160": 0.09, "mean of all atoms": 0.04}, "gap_eV": {"r²SCAN+rVV10": 1.79, "HSE06-D3(BJ)": 2.23}, "band_edges_from_the_vacuum_eV": {"r²SCAN+rVV10": {"highest_filled": -5.27, "lowest_empty": -3.48}, "HSE06-D3(BJ)": {"highest_filled": -5.5, "lowest_empty": -3.27}}, "dipole_e_Å": 0.11, "other_bonds_since_the_reactants": "Si12–Si160 and H159–Si160 formed"}, {"state": "the leaving gas", "is": "a molecule of H₂", "lengths_Å": {"H162–H161": 0.74}, "stiff_vibrations_per_cm": [4431], "bonded_neighbours_Å": {"H161": "H162 0.74", "H162": "H161 0.74"}, "loewdin_charges_e": {"H161": 0.04, "H162": 0.04, "mean of all atoms": 0.04}, "homo_lumo_gap_eV": {"r²SCAN+rVV10": 10.91, "HSE06-D3(BJ)": 11.48}}]}, "structures": {"about": "Positions in Å of the reacting groups and the atoms that hold them, with the vacuum along +z. The slab is periodic in its plane, so two bonded atoms may be printed a cell apart. The minima and saddles are r²SCAN+rVV10's.", "the path's start": "Si11 8.41 7.69 14.99; Si12 10.81 7.69 14.98; H159 11.35 7.69 16.37; Si160 7.63 7.70 17.20; H161 6.14 7.78 17.23; H162 8.06 6.47 17.90; H163 8.18 8.88 17.92", "saddle 1": "Si11 8.37 7.68 14.99; Si12 10.79 7.69 14.99; H159 11.32 7.69 16.38; Si160 7.51 7.50 17.18; H161 6.21 7.42 16.17; H162 6.21 6.67 16.95; H163 6.91 8.82 17.54", "saddle 2": "Si11 8.36 7.69 15.00; Si12 10.78 7.68 14.93; H159 11.25 7.68 16.36; Si160 8.86 7.54 17.27; H161 6.91 8.44 17.65; H162 7.04 7.89 18.18; H163 9.10 9.04 17.35", "the path's end": "Si11 8.35 7.68 14.98; Si12 10.72 7.70 14.80; H159 11.00 7.54 16.38; Si160 9.37 7.60 17.11; H161 6.70 9.11 17.36; H162 6.41 9.03 18.05; H163 9.51 9.12 17.10"}, "run_times": ["relaxations with the learned potential PET-MAD and D3(BJ) (163 atoms): 35 s on 8 vCPUs (AMD EPYC).", "search for the step's paths with the learned potential PET-MAD and D3(BJ) (163 atoms): 2,357 s on 16 vCPUs (AMD EPYC).", "r²SCAN+rVV10 relaxation in our DFT code, with the learned potential PET-MAD choosing the steps, 2 runs (161 to 163 atoms): 51 to 78 s each on 16 vCPUs (AMD EPYC).", "r²SCAN+rVV10 single point in our DFT code, with a search for lower electronic states, 9 runs (161 to 163 atoms): 112 to 285 s each on 16 vCPUs (AMD EPYC, Intel Xeon).", "r²SCAN+rVV10 search for saddles and their ends in our DFT code, with the learned potential PET-MAD choosing the steps (163 atoms): 1,753 s on 16 vCPUs (AMD EPYC).", "r²SCAN+rVV10 relaxation of a molecule in our DFT code, with the learned potential PET-MAD choosing the steps (2 atoms): 20 s on 8 vCPUs (AMD EPYC).", "r²SCAN+rVV10 single point of a molecule in our DFT code, with a search for lower electronic states (2 atoms): 25 s on 8 vCPUs (AMD EPYC).", "rev-vdW-DF2 single point of a molecule in our DFT code, with a search for lower electronic states (2 atoms): 14 s on 8 vCPUs (AMD EPYC).", "RPBE single point of a molecule in our DFT code, with a search for lower electronic states (2 atoms): 8 s on 8 vCPUs (AMD EPYC).", "HSE06-D3(BJ) single point of a molecule in our DFT code, with a search for lower electronic states (2 atoms): 13 s on 8 vCPUs (AMD EPYC).", "ωB97M-V single point of a molecule in our DFT code, with a search for lower electronic states (2 atoms): 41 s on 8 vCPUs (AMD EPYC).", "rev-vdW-DF2 single point in our DFT code, with a search for lower electronic states (163 atoms): 76 s on 16 vCPUs (AMD EPYC).", "RPBE single point in our DFT code, with a search for lower electronic states (163 atoms): 72 s on 16 vCPUs (AMD EPYC).", "HSE06-D3(BJ) single point in our DFT code, with a search for lower electronic states (163 atoms): 21 s on one H200.", "ωB97M-V single point in our DFT code, with a search for lower electronic states (163 atoms): 69 s on one H200.", "rev-vdW-DF2 single points on 4 structures in our DFT code, with a search for lower electronic states (163 atoms): 366 s on 16 vCPUs (AMD EPYC).", "RPBE single points on 4 structures in our DFT code, with a search for lower electronic states (163 atoms): 304 s on 16 vCPUs (AMD EPYC).", "HSE06-D3(BJ) single points on 4 structures in our DFT code, with a search for lower electronic states (163 atoms): 87 s on one H200.", "ωB97M-V single points on 4 structures in our DFT code, with a search for lower electronic states (163 atoms): 303 s on one H200.", "r²SCAN+rVV10 force constants by finite differences in our DFT code, 5 runs (161 to 163 atoms): 253 to 480 s each on 16 vCPUs (AMD EPYC).", "r²SCAN+rVV10 force constants by finite differences in our DFT code (2 atoms): 34 s on 8 vCPUs (AMD EPYC).", "single points of a molecule or a capped cluster in HSE06-D3(BJ), ωB97M-V, r²SCAN+rVV10, in a triple-zeta basis, in our DFT code, 6 runs (2 to 17 atoms): 5 to 15 s each on 8 vCPUs (AMD EPYC).", "CCSD(T) of a molecule or a capped cluster in a triple-zeta basis, with MP2 in a quadruple-zeta one, in our DFT code, 6 runs (2 to 17 atoms): 6 to 105 s each on 8 vCPUs (AMD EPYC)."]}